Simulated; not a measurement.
{"fragment": "RuCp2", "formula": "RuC10H10", "covered_by": "CO*, 15 in the cell, or 8.9 a nm²", "abbreviations": {"Cp": "cyclopentadienyl, C5H5"}, "face": "Ru(10-15)", "about": "Part of a network of reactions for the thermal atomic layer deposition of Ru on itself. The slab was cut from the crystal at rev-vdW-DF2's lattice (a = 2.711, c = 4.276 Å), and is 7.2 Å thick, with its lowest 50% of atoms held. It has narrow (0001) terraces, between steps of both close-packed sorts. In rev-vdW-DF2's tests of this slab with Cl, CO and an adatom, a finer k-mesh than the energies' moved an energy of adsorption by up to 0.01 eV (0.6%), a wider cell (where the site was the same) by 0.01 eV (0.6%), and more held layers by 0.13 eV (7.0%), where the percentages are of those energies' mean size.", "method": "Plane-wave PAW DFT in our DFT code. rev-vdW-DF2 made the structures and vibrations, from starts that learned potentials proposed, and r²SCAN+rVV10, optB88-vdW and RPBE are single points on those structures. optB88-vdW is close kin to rev-vdW-DF2, so their agreement shows little. RPBE has no dispersion, so it binds large fragments too weakly, to the slab and to each other. A star marks what is adsorbed. Energies are electronic, with no zero-point energy unless they say so. PET-MAD ran with D3 dispersion. The slab is Ru100, with its lowest 50 atoms held, in a cell of 1.69 nm² by 27.5 Å, with a dipole correction. Its k-mesh is 2×2 shifted for structures and 2×2 shifted for energies, which are extrapolated from a Gaussian smearing of 0.2 eV. Each energy had a search for lower electronic states. rev-vdW-DF2's also tested for a magnet, and the other methods have spin only where it found one. In a bond or a structure the slab's atoms are marked (s) and the layer's (l), and z is from the slab's highest atom under the layer alone. Atoms count as bonded within 1.22 times the sum of their covalent radii plus 0.1 Å, and hollows of different stacking aren't told apart. Wavenumbers are with the slab held still, so by the reduced mass the stretch of a bond to one of its atoms is too low, by up to about half where that atom is much the lighter. The layer is held still too, so the stretch of a heavy atom's bond to one of its light atoms can be several times too low. The layer's copies are spectators, and whatever the equation names is added to them. Every structure has that same count, which stay whole on the slab but are arranged anew, and its energy is taken against the layer alone, as its own search arranged it, which needn't be the lowest way. What is added can squeeze the spectators into the rest of a small cell, which can cost more than on a wide face at this coverage. Only a metal atom that is added, bare or in a complex, may bond to spectators, and not if one of its ligands is their like. Any other bond to one counts as another species, and so as another step. Whether such a layer would form, or last at a process's temperature, isn't tested here.", "the_layer_alone_in_rev-vdW-DF2": {"copies_by_their_bonds": {"C to 2 Ru": 7, "C to 1 Ru": 3, "C to 3 Ru": 3, "C to 4 Ru; O to 1 Ru": 1, "C to 3 Ru; O to 1 Ru": 1}}, "known_errors": ["Against 9 binding energies of H, O and small molecules on Ru, Rh and Ir, derived from measurements, the mean absolute error was 0.33 eV (29% of the mean size) in rev-vdW-DF2, 0.49 (43%) in r²SCAN+rVV10, 0.33 (29%) in optB88-vdW and 0.29 (25%) in RPBE. In rev-vdW-DF2, all of them were too strong. RPBE's error is mostly that of NH₃ and two alkanes, which it binds too weakly or not at all. In rev-vdW-DF2, 7 differences between them of over 0.2 eV (0.61 on average) were 25% off, and 100% had the right sign. So rev-vdW-DF2 missed our pass mark (0.2 eV and 25%, with differences under 50% off and 85% right in sign). Trends between faces are barely tested. No measured case had a halogen, a precursor or a large ligand, or was on Mo or a compound.", "In all 26 whole reactions that were checked against tabulated enthalpies (of metal halides, carbonyls and RuO₄), all four methods put the way from the gaseous precursor to the film too far uphill, by a mean 1.6 to 1.9 eV a molecule (47% to 57% of the mean size). Their spread doesn't show this error, and how it's shared among the steps is unknown.", "That check is of clean faces. Among spectators only two values were checked, water's binding among O on Ru and CO's barrier to burning among O on Rh (with 0.44 of a layer, against the measured 0.5), and the mean absolute error was 0.18 eV (20% of the mean size) in rev-vdW-DF2, 0.33 (37%) in r²SCAN+rVV10, 0.18 (21%) in optB88-vdW and 0.27 (30%) in RPBE. These are too few for a pass.", "A lower arrangement may exist. A fragment that is no step's reactant has seldom had such a start.", "Of 161 random states and tops on covered faces, a search twice as long from another seed found one lower by over 0.1 eV for 29 (18%), by 1.12 eV at most, and only a higher one for 25. It found one for 1 of the 2 that had none.", "In 14 random cases with no spin in the narrower cells, VASP's r²SCAN+rVV10 gave the saddles' heights over their two ends within 0.008 eV of this program's on average (1.0% of their mean size), and 0.04 eV at worst."], "search": "The learned potential PET-MAD relaxed 56 starts, and then 32 changes to the lowest. The starts brought the free molecule down onto the layer or into a hole in it, or took its poses from the clean face, so a lower form may lie behind a barrier. Another learned potential relaxed the lowest again. DFT relaxed 6 of the proposed structures. The given state is from one that was taken from the path of a step.", "reaction": "RuCp2(g) → RuCp2*", "its_energy_eV": {"covered": {"r²SCAN+rVV10": -2.33, "optB88-vdW": -1.62, "RPBE": 2.85, "signs": "differ, but only by RPBE's"}, "clean": {"rev-vdW-DF2": -3.41, "r²SCAN+rVV10": -3.79, "optB88-vdW": -3.29, "RPBE": -0.59}}, "rise_from_the_clean_face_eV": {"r²SCAN+rVV10": 1.45, "optB88-vdW": 1.67, "RPBE": 3.44, "signs": "agree"}, "in_rev-vdW-DF2": {"bonded": "Ru to 5 Ru; C to 1 Ru (×7)", "bonded_on_the_clean_face": "Ru to 5 Ru; C to 1 Ru (×6)", "bonds_to_the_slab_Å": {"Ru1–Ru(s)": [2.52, 2.58, 2.62, 2.62, 2.65], "C2–Ru(s)": [2.24], "C4–Ru(s)": [2.31], "C6–Ru(s)": [2.17], "C8–Ru(s)": [2.35], "C10–Ru(s)": [2.23], "C16–Ru(s)": [2.19], "C18–Ru(s)": [2.32]}, "own_bonds_Å": {"Ru1–C2": 2.3, "Ru1–H3": 2.0, "C2–C4": 1.48, "C4–C6": 1.44, "C6–C8": 1.45, "C2–C10": 1.48, "C8–C10": 1.42, "Ru1–C12": 2.21, "C12–C14": 1.45, "C14–C16": 1.44, "C16–C18": 1.44, "Ru1–C20": 2.25, "C12–C20": 1.43, "C18–C20": 1.46}, "bader_charge_e": 0.05, "bader_charges_e": {"Ru1": 0.29, "C2": -0.23, "C4": -0.13, "C6": -0.11, "C8": -0.07, "C10": -0.11, "C12": -0.12, "C14": -0.1, "C16": -0.11, "C18": -0.14, "C20": -0.11}, "work_function_eV": {"the_layer_alone": 6.63, "with_it": 5.61}, "wavenumbers_cm-1": "89 108 120 134 145 162 192 211 217 235 267 290 316 335 362 539 561 577 580 747 756 764 771 774 790 797 804 820 857 875 879 904 924 962 963 982 1005 1021 1025 1040 1055 1066 1090 1201 1225 1247 1288 1309 1318 1344 1349 1382 1383 2707 3019 3109 3116 3118 3136 3143 3144 3160 3164", "to_the_nearest_spectators_Å": ["H21–O(l) 2.00", "H5–O(l) 2.06", "H15–O(l) 2.41"], "structure_Å": "Ru1 0.00 0.00 0.68; C2 -2.14 0.40 1.42; H3 -1.28 0.89 1.95; C4 -3.33 1.27 1.51; H5 -3.23 2.33 1.73; C6 -4.44 0.47 1.95; H7 -5.31 0.84 2.49; C8 -3.97 -0.89 2.14; H9 -4.54 -1.65 2.67; C10 -2.57 -0.93 1.88; H11 -1.89 -1.66 2.32; C12 0.96 0.42 2.63; H13 0.24 0.89 3.30; C14 2.22 1.04 2.27; H15 2.46 2.08 2.50; C16 3.19 0.01 2.03; H17 4.27 0.13 2.10; C18 2.48 -1.24 1.98; H19 2.93 -2.23 2.12; C20 1.09 -0.98 2.39; H21 0.45 -1.76 2.80; Ru(s) 0.54 0.43 -1.74; Ru(s) -0.77 -1.89 -0.97; Ru(s) -2.09 0.50 -0.82; Ru(s) 2.48 -0.10 -0.04; Ru(s) 1.14 2.29 -0.01; Ru(s) -4.75 0.62 -0.19; Ru(s) -3.47 -1.75 0.01; O(l) -0.14 -3.52 2.04; O(l) -3.60 4.35 1.80; O(l) 2.32 4.48 2.42"}, "doubts": ["Some of these results are doubtful; see the notes after them."], "notes_on_the_results": {"doubts": ["RuCp2* has a ring that lies on the surface, and holds its Ru by only one carbon, so it's well on the way to splitting.", "In rev-vdW-DF2 1 of 2 starts of RuCp2* on the clean face didn't stay as they were. The lowest of those became Ru(Cp)* + (Cp)*, 1.53 eV below the given state, which may be short-lived."]}, "run_times": ["a search for a fragment's layers with the learned potential PET-MAD (170 atoms): 7,143 s on 16 vCPUs (AMD EPYC).", "anneals by molecular dynamics, and relaxations with a learned potential, and not DFT (130 atoms): 87 s on one shared H100.", "relaxations with a learned potential, and not DFT, 2 runs (130 to 151 atoms): 2 to 4 s each on one shared H100.", "rev-vdW-DF2 relaxation of a slab in our DFT code, 10 runs (130 to 151 atoms): 490 to 1,891 s each on 16 vCPUs (AMD EPYC, Intel Xeon).", "rev-vdW-DF2 single point on a slab in our DFT code, with a search for lower electronic states, 6 runs (130 to 151 atoms): 79 to 974 s each on 16 vCPUs (AMD EPYC, Intel Xeon).", "a search for a fragment's poses with the learned potential PET-MAD (121 atoms): 1,152 s on 16 vCPUs (AMD EPYC).", "a search for a fragment's poses among spectators with the learned potential PET-MAD (151 atoms): 1,922 s on 16 vCPUs (AMD EPYC).", "r²SCAN+rVV10 single point on a slab in our DFT code, with a search for lower electronic states, 4 runs (130 to 151 atoms): 375 to 507 s each on 16 vCPUs (Intel Xeon).", "optB88-vdW single point on a slab in our DFT code, with a search for lower electronic states, 4 runs (130 to 151 atoms): 94 to 168 s each on 16 vCPUs (AMD EPYC, Intel Xeon).", "RPBE single point on a slab in our DFT code, with a search for lower electronic states, 4 runs (130 to 151 atoms): 64 to 103 s each on 16 vCPUs (AMD EPYC, Intel Xeon).", "rev-vdW-DF2 force constants of an adsorbate by finite differences in our DFT code, 4 runs (151 atoms): 1,493 to 2,750 s each on 16 vCPUs (Intel Xeon).", "rev-vdW-DF2 relaxation with a molecule's height held in our DFT code, with the learned potential PET-MAD choosing the steps, 2 runs (151 atoms): 1,240 to 2,380 s each on 16 vCPUs (Intel Xeon)."]}